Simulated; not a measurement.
{"formula": "ZnFe2AsO4", "space_group": "C2/c", "property": "orbital make-up of the electronic states", "method": {"name": "r²SCAN+U (U = 2.5 eV on Fe), with Löwdin's projections of the states", "program": "our DFT code", "known_error": "In our tests on eleven compounds of Cr to Ni, VASP's U, which acts on other orbitals than our DFT code's, gave the d states 1 to 9 points more of the valence edge, in one made the lowest empty state another band's, and moved the d states' centre up by up to 0.4 eV and the anion's p down by up to 0.6 in the five where those were compared, while another choice of orbitals often changes a share by 10 to 60% of itself."}, "notes": ["Our DFT code projects the states on free atoms' orbitals, made orthogonal by Löwdin's method, and our own script averages over energy, so counts and shares are approximate.", "A shell's centre is the mean energy of the middle 80% of its filled states, over all its element's atoms, and its marks are the means around their 10% and 90% points. Its count includes its share of the bonds, so a formally empty shell has one too.", "What a shell has below the lowest energy that is counted, as in the 2s bands of N, O and F, is left out, so its count can be short.", "In our tests against measurement (in arXiv:1505.05245 and arXiv:2007.11150), r²SCAN put the d states of Zn and Cd 1.6 to 3.2 eV too high.", "Energies are from the Fermi level, and states are counted down to −12 eV, or −17 for Zn 3d and As 4s. A shell may have gaps between its marks, so its centre is a mean and needn't be a level. Weight in a distant band can pull a mark far out, and the centre too.", "The U lowers the filled states of the shell that it acts on and raises the empty ones, so these figures depend on its size.", "Densities of states are of both spins, and are converged to about 5%, except beside narrow peaks and in dips. Those at the Fermi level are averaged over about 0.1 eV, so beside a steep edge they take in its tail.", "The rest of the states lies in shells that aren't named, such as most elements' outer s, or in no orbital, as between the atoms. Most metals' empty p shells aren't projected on, so their neighbours' counts and shares take in part of that weight.", "The remaining notes are on the crystal's structure and ground state.", "r²SCAN+U can choose the wrong magnetic order, or give one to a crystal that really has none."], "caution": "The crystal's structure or ground state is in some doubt; see the notes after the results.", "structure": {"cell": {"a": 8.194, "b": 8.766, "c": 6.037, "beta": 122.92}, "sites": [["Zn", "4c", 0.25, 0.25, 0], ["Fe", "4a", 0, 0, 0], ["Fe", "4d", 0.25, 0.25, 0.5], ["As", "4b", 0, 0.5, 0], ["O", "8f", 0.0366, 0.2588, 0.0343], ["O", "8f", 0.2067, 0.0224, 0.3865]], "relaxed_in": "r²SCAN+U (U = 2.5 eV on Fe)", "starting_structure": "a calculated one from the Alexandria database"}, "values": {"filled_shells": {"Zn 3d": {"electrons_per_atom": 9.9, "centre_eV": -7.98, "lower_mark_eV": -8.6, "upper_mark_eV": -6.2}, "Fe 3d": {"electrons_per_atom": 6.2, "centre_eV": -4.66, "lower_mark_eV": -7.2, "upper_mark_eV": -1.6}, "As 4s": {"electrons_per_atom": 1.8, "centre_eV": -9.69, "lower_mark_eV": -12.3, "upper_mark_eV": -1.9}, "As 4p": {"electrons_per_atom": 2.1, "centre_eV": -4.99, "lower_mark_eV": -8.2, "upper_mark_eV": -1.0}, "O 2p": {"electrons_per_atom": 5.1, "centre_eV": -5.14, "lower_mark_eV": -8.0, "upper_mark_eV": -2.5}}, "states_at_the_fermi_level_per_eV_per_atom": 0.027, "mean_states_per_eV_per_atom_in_ranges_from_the_fermi_level": {"−1.5 to 0 eV": 0.19, "−0.3 to 0 eV": 0.036, "0 to 0.3 eV": 0.041, "0 to 1.5 eV": 0.1}, "shares_at_the_fermi_level_percent": {"As 4p": 64, "O 2p": 20, "As 4s": 9, "Fe 3d": 4, "the rest": 3}, "states_at_the_fermi_level_per_eV_per_atom_of_its_element": {"Zn 3d": 0.0, "Fe 3d": 0.004, "As 4s": 0.018, "As 4p": 0.14, "O 2p": 0.011}}, "ground_state": {"method": "r²SCAN+U", "program": "our DFT code", "energy_above_hull_meV_per_atom": 389, "magnetic_order": "antiferromagnetic"}, "notes_on_the_results": {"notes": ["Within 1.5 eV of the Fermi level the density of states, per eV and atom and averaged over about 0.1 eV, is highest (0.75) at −1.15 eV. It stays above half of that from −1.28 to −1.02 eV. Within 1.5 eV of the Fermi level it is lowest (0.007) at +0.05 eV.", "The remaining notes are on the crystal's structure and ground state.", "The electrons with a U may settle in several states, and this is the lowest that a search found in this cell.", "The crystal comes out as a metal with its U, which suits insulators: a U favours moments, and an order of charges or orbitals that would open a gap can be missed."]}, "run_times": {"this_property": ["Our DFT code, r²SCAN+U single point with density of states (16 atoms, 7×7×7 k-mesh, 1,872-point k-mesh for the density of states, spin-polarised): 3.7 min on 16 vCPUs (AMD EPYC)."]}}